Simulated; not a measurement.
{"formula": "SrMg(SO4)2", "space_group": "R-3", "property": "lattice thermal conductivity", "of": {"temperature_K": 600}, "method": {"name": "the phonons' Boltzmann equation with three-phonon, four-phonon and isotope scattering, and wave-like tunnelling between branches, on forces from r²SCAN", "program": "The DFT code, phono3py 4.13 and FourPhonon 1.3, with our own scripts for the force constants", "known_error": "In our test of r²SCAN near 300 K on 7 crystals with such strongly damped phonons, it was typically a factor of 1.4 from the measured value, and mostly too low."}, "notes": ["The crystal is taken as perfectly ordered, and any mixing of its elements on one kind of site, as in a solid solution, would usually lower the conductivity, and greatly if their masses differ widely.", "The conductivity is a mean over directions, for the perfect lattice as it is at 0 K, whether or not that survives to this temperature.", "The force constants were fitted to the forces in 118 randomly displaced supercells, with Born charges found by perturbation theory with r²SCAN.", "The strongest bonds set the cubic forces' share, which says little of a loosely held atom.", "The carriers' medians are weighted by the heat that each mode carries, and that of the free path needn't be the product of the other two. These medians follow whichever modes still carry the heat, so more scattering can raise them.", "Branches are counted from the lowest at each wavevector.", "The phonons' mesh has 729 wavevectors, and a listed mode's share of the heat is that of all its equivalent wavevectors together. The modes nearest Γ also stand for the longer waves that the mesh misses, so their shares, and those of the lowest frequencies, depend on the mesh. The four-phonon rates are sampled at random, so the lifetime and share of a mode that is scattered mostly that way can be far off.", "Tunnelling between branches is in the conductivity, and is left out of the shares of the heat and of the medians.", "An element's sites are numbered in the order in which the structure lists them.", "Wavevectors q are in the reciprocal axes of the conventional cell.", "The remaining notes are on the crystal's structure and ground state.", "The gap in r²SCAN is typically 20 to 30% too narrow, by our tests."], "caution": "Some of these results are doubtful; see the notes after them.", "values": {"conductivity_W_per_m_K": 1.3, "conductivity_by_axis_W_per_m_K": {"a": 1.4, "b": 1.4, "c": 1.0}, "isotopically_pure_conductivity_W_per_m_K": 1.3, "conductivity_in_100_nm_grains_W_per_m_K": 1.2, "conductivity_by_axis_within_one_100_nm_grain_W_per_m_K": {"a": 1.4, "b": 1.4, "c": 0.94}, "frequency_below_which_heat_is_carried_in_100_nm_grains_cm-1": {"50%": 78, "90%": 324}, "percent_of_heat_by_the_lowest_three_branches_in_100_nm_grains": 58, "lattice_thermal_diffusivity_mm2_per_s": 0.43, "isochoric_heat_capacity_MJ_per_m3_K": 3.02, "heat_carriers": {"median_free_path_nm": 2.9, "median_speed_km_per_s": 2.7, "median_lifetime_ps": 1.0, "percent_of_heat_capacity_that_carries_half_the_heat": 1.1}, "frequency_below_which_heat_is_carried_cm-1": {"50%": 71, "90%": 317}, "percent_of_heat_by_frequency_cm-1": {"0 to 50": 26, "50 to 100": 35, "100 to 150": 13, "150 to 200": 11, "200 to 250": 4, "250 to 300": 1, "300 to 350": 3, "350 to 400": 3, "over 400": 5}, "percent_of_heat_by_branch": {"1": 19, "2": 17, "3": 25, "4": 3, "5": 4, "6": 4, "7 to 36": 28}, "modes_that_carry_the_most_heat": [{"branch": 3, "at": "q = (1/9, 0, 0)", "equivalent_wavevectors": 6, "frequency_cm-1": 54, "speed_km_per_s": 5.7, "lifetime_ps": 2.8, "percent_of_heat": 5.6}, {"branch": 3, "at": "q = (0, 1/9, 1/3)", "equivalent_wavevectors": 6, "frequency_cm-1": 58, "speed_km_per_s": 5.2, "lifetime_ps": 3.6, "percent_of_heat": 4.9}, {"branch": 1, "at": "q = (1/9, 0, 0)", "equivalent_wavevectors": 6, "frequency_cm-1": 30, "speed_km_per_s": 3.5, "lifetime_ps": 4.6, "percent_of_heat": 3.5}, {"branch": 3, "at": "q = (0, 0, 1/3)", "equivalent_wavevectors": 2, "frequency_cm-1": 26, "speed_km_per_s": 4.9, "lifetime_ps": 12, "percent_of_heat": 3.1}, {"branch": 2, "at": "q = (1/9, 0, 0)", "equivalent_wavevectors": 6, "frequency_cm-1": 32, "speed_km_per_s": 3.6, "lifetime_ps": 3.7, "percent_of_heat": 2.9}, {"branch": 1, "at": "q = (1/9, 0, 1/3)", "equivalent_wavevectors": 6, "frequency_cm-1": 29, "speed_km_per_s": 2.7, "lifetime_ps": 7.8, "percent_of_heat": 2.8}, {"branch": 3, "at": "q = (1/9, 0, 1/3)", "equivalent_wavevectors": 6, "frequency_cm-1": 63, "speed_km_per_s": 5.5, "lifetime_ps": 1.7, "percent_of_heat": 2.6}, {"branch": 2, "at": "q = (1/9, 0, 1/3)", "equivalent_wavevectors": 6, "frequency_cm-1": 33, "speed_km_per_s": 3.1, "lifetime_ps": 5.3, "percent_of_heat": 2.5}], "heat_capacity_weighted_anharmonic_linewidth_percent_of_frequency": 6.6, "that_linewidth_without_four_phonon_scattering_percent": 3.9, "cubic_forces_at_classical_thermal_displacements_percent_of_harmonic": 17, "four_phonon_percent_of_heat_carrying_phonons_scattering": 27, "tunnelling_percent_of_conductivity": 38}, "structure": {"cell": {"a": 4.794, "c": 21.244}, "sites": [["Sr", "3a", 0, 0, 0], ["Mg", "3b", 0, 0, 0.5], ["S", "6c", 0, 0, 0.2467], ["O", "6c", 0, 0, 0.3166], ["O", "18f", 0.0113, 0.2988, 0.2255]], "relaxed_in": "r²SCAN", "starting_structure": "a calculated one from the Alexandria database"}, "ground_state": {"method": "r²SCAN", "program": "dft", "energy_above_hull_meV_per_atom": 20, "magnetic_order": "none"}, "notes_on_the_results": {"notes": ["The conductivity would be 30% higher without four-phonon scattering, and unchanged in the relaxation-time approximation.", "Our own correction for the longest sound waves, which phono3py's mesh samples poorly, gives 8% of the conductivity.", "The grains' walls are taken to scatter every phonon. The conductivity in grains includes 0.49 W/(m K) of tunnelling, which was calculated again with the walls' scattering added to the modes' widths. The values by axis within one grain include tunnelling.", "Tunnelling isn't calculated again for the mean values without four-phonon scattering and with one isotope of each element, but is held at 0.49 W/(m K).", "By the fitted force constants, the lowest optical mode at Γ is 103 cm⁻¹, moving the atoms mostly perpendicular to c, with 61% of its kinetic energy on Sr and 27% on O (26% on O2); and the lowest mode of the waves that double the cell, at q = (0, 1/2, 1), is 65 cm⁻¹, moving the atoms mostly along c, with 76% of its kinetic energy on Sr and 15% on O. A mode can be low because its atoms are heavy, so these shares needn't show which atom is held most loosely.", "At 600 K its phonons are strongly damped. Heat then also shifts their frequencies, which is left out, and can change the value by a third or more.", "A separate calculation of its harmonic spectrum, by frozen waves, found no imaginary mode at its own wavevectors."]}, "run_times": {"this_property": ["Drawing of randomly displaced supercells: 2 s on 4 vCPUs (Intel Xeon).", "r²SCAN single point, 106 runs: from 8 s (36 atoms, 6 k-points) to 23 s (60 atoms, 6 k-points) on 4 vCPUs (AMD EPYC), summing to 28 min.", "r²SCAN single point, 16 runs: from 7 s (60 atoms, 2×2×2 k-mesh) to 16 s (60 atoms, 16 k-points) on 16 vCPUs (AMD EPYC), summing to 2.4 min.", "r²SCAN DFPT permittivity and Born charges with their ground state (12 atoms, 81 k-points, further k-points of its own for the field's response): 11 s on 16 vCPUs (AMD EPYC).", "phono3py and FourPhonon, phonon Boltzmann transport with three-phonon scattering and randomly sampled four-phonon processes, after a fit of force constants to given forces (12 atoms, 729 three-phonon q-points): 4.5 min on 16 vCPUs (AMD EPYC).", "Together these used 3.7 vCPU-hours."]}}